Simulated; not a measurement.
{"formula": "HfVPt6", "space_group": "P4/mmm", "property": "magnetic moments under pressure", "method": {"name": "r²SCAN, from cells of slightly less and more volume with the shape and atoms relaxed, at 0 K", "program": "dft", "known_error": "In our tests of r²SCAN on three strongly magnetic metals, the net moment's fall with pressure was within 12% of the measured one in two of them, but three times too small in YFe₂, and in 29 crystals whose d ln m/d ln V was 1 or more, another meta-GGA found no magnetic order in half, and typically differed by a factor of two in the rest."}, "notes": ["The values leave out spin–orbit coupling.", "The remaining notes are on the crystal's structure and ground state.", "r²SCAN can give a metal moments that are too large, or that the real one lacks, and can choose the wrong order."], "structure": {"cell": {"a": 3.959, "c": 7.91}, "sites": [["Hf", "1a", 0, 0, 0], ["V", "1b", 0, 0, 0.5], ["Pt", "1c", 0.5, 0.5, 0], ["Pt", "1d", 0.5, 0.5, 0.5], ["Pt", "4i", 0, 0.5, 0.2551]], "relaxed_in": "r²SCAN", "starting_structure": "a calculated one from the Alexandria database"}, "values": {"log_moment_slope_with_log_volume": 1.06, "hydrostatic_bulk_modulus_GPa": 248}, "ground_state": {"method": "r²SCAN", "program": "dft", "energy_above_hull_meV_per_atom": 16, "magnetic_order": "ferromagnetic"}, "notes_on_the_results": {"notes": ["With 2% less and more volume (steps of 0.02 in ln V), and the shape and atoms relaxed, in the same magnetic order, the pressure changes by +5.21 and −4.70 GPa, which is a bulk modulus of 248 GPa. Each 1% of volume changes a by 0.34% and c by 0.33%.", "The integral of the spin density's size, which is 0.28 μB per atom, changes by −2.05% when squeezed and by +2.20% when stretched, so d ln m/d ln V is 1.06. The net moment changes by −0.014 and +0.015 μB per formula unit."]}, "run_times": {"this_property": ["r²SCAN relaxation in a fixed cell, 7 runs (8 atoms, 810 k-points, spin-polarised): from 11 s (1 step) to 22 s (3 steps) on 16 vCPUs (AMD EPYC), summing to 1.9 min."]}}